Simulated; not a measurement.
{"formula": "Nd3NiAlS7", "space_group": "P6_3", "property": "surface energy and band edges", "of": {"face": "(1 1 -2 1)", "terminations": ["S, with half a plane of S at 0.55 Å and NiS at 0.79 Å beneath it as cut", "half a plane of S, with S at 0.47 Å and Nd at 0.98 Å beneath it as cut"]}, "method": {"name": "r²SCAN on a slab", "program": "our DFT code"}, "notes": ["The cut isn't flat, but goes round some atoms.", "The cut breaks 9.6 Nd–S (2.84 to 3.08 Å), 2.2 Ni–S (2.44 to 2.53 Å) and 0.7 Al–S (2.25 Å) bonds per nm², for the two new faces together.", "The slab's two sides differ, so its energy and stress are their means, and any pair of numbers is in the order of the terminations.", "The slab is bare and stoichiometric. A learned potential (PET-OMat) chose its cut.", "The remaining notes are on the crystal's structure and ground state.", "Nd is calculated as trivalent, with its 4f electrons held in the core, so their moment and levels are left out. Its PAW file is pslibrary's, regenerated with an added f projector that was set by agreement with VASP.", "r²SCAN can choose the wrong magnetic order, or give one to a crystal that really has none."], "caution": "Some of these results are doubtful; see the notes after them.", "structure": {"cell": {"a": 9.877, "c": 6.203}, "sites": [["Nd", "6c", 0.1538, 0.3759, 0], ["Ni", "2a", 0, 0, 0.3219], ["Al", "2b", "1/3", "2/3", 0.4237], ["S", "2b", "1/3", "2/3", 0.7821], ["S", "6c", 0.0952, 0.2264, 0.5834], ["S", "6c", 0.0943, 0.5709, 0.2787]], "relaxed_in": "r²SCAN", "starting_structure": "a calculated one from the Materials Project", "slab": {"atoms": 120, "thickness_A": 19.3, "surface_cell": {"a": 11.66, "b": 11.66, "gamma": 94.3}}}, "values": {"mean_surface_energy_J_per_m2": null, "ionisation_energy_eV": null, "electron_affinity_eV": null}, "ground_state": {"method": "r²SCAN", "program": "our DFT code", "energy_above_hull_meV_per_atom": 0, "magnetic_order_without_4f_moments": "antiferromagnetic"}, "notes_on_the_results": {"notes": ["Those differ slightly, which adds to the error of any difference between the runs, and can by itself fail a check.", "As cut, the slab has an electric field inside, from a polar cut or from charge that passes between its sides, and it wasn't relaxed. Another termination of this face needn't have one. Such a field tilts a slab's levels, and makes its energy depend on its thickness. So its figures are unreliable, and none is given as a value.", "The remaining notes are on the crystal's structure and ground state.", "Without a U, the gap in r²SCAN of a compound with moments on an open d shell can be several times too narrow."], "on_the_method": {"known_error": "None applies, since it gives no value."}}, "run_times": {"this_property": ["The learned potential PET-OMat, first guess at the structure, which DFT may not use (24 atoms): 9 s on 4 vCPUs (Intel Xeon).", "The learned potential PET-OMat, screening and relaxations of candidate slabs, 5 runs: from 64 s (at most 96 atoms, 1 face) to 10 min (at most 96 atoms, 13 faces) on 16 vCPUs (AMD EPYC), summing to 20 min.", "Our DFT code, r²SCAN relaxation in a fixed cell, 4 runs (spin-polarised, cell with vacuum): from 71 s (48 atoms, 6 k-points, 6 steps) to 3.8 min (72 atoms, 12 k-points, 6 steps) on 16 vCPUs (AMD EPYC), summing to 9.4 min.", "Our DFT code, r²SCAN single point, 23 runs (spin-polarised): from 15 s (24 atoms, 36 k-points) to 22 min (96 atoms, 30 k-points, cell with vacuum) on 16 vCPUs (AMD EPYC), summing to 88 min.", "Our DFT code, r²SCAN single point (120 atoms, 25 k-points, spin-polarised, cell with vacuum): 13 min on 32 vCPUs (AMD EPYC).", "Our DFT code, r²SCAN single point with band energies, 3 runs (spin-polarised): from 16 s (24 atoms, 36 k-points, bands at 1 k-point) to 4.3 min (72 atoms, 36 k-points, bands at 6 k-points, cell with vacuum) on 16 vCPUs (AMD EPYC), summing to 8.6 min.", "Our DFT code, HSE06 single point with band energies (24 atoms, 36 k-points, bands at 2 k-points, spin-polarised): 17 min on 16 vCPUs (AMD EPYC).", "Our DFT code, HSE06 single point, unfinished (48 atoms, 6 k-points, spin-polarised, cell with vacuum): 6.7 h on 16 vCPUs (AMD EPYC).", "Our DFT code, HSE06 single point, unfinished (48 atoms, 9 k-points, spin-polarised, cell with vacuum): 5.0 h on 32 vCPUs (AMD EPYC).", "Our DFT code, r²SCAN single point, 2 runs (72 atoms, spin-polarised, cell with vacuum): 6.6 min (9 k-points) and 18 min (36 k-points) on 16 vCPUs (AMD EPYC).", "Our DFT code, r²SCAN relaxation in a fixed cell, 2 runs (spin-polarised, cell with vacuum): 11 min (48 atoms, 4 k-points, 6 steps) and 30 min (72 atoms, 9 k-points, 9 steps) on 16 vCPUs (AMD EPYC).", "Together these used 329 vCPU-hours.", "These runs were for 8 cuts of its faces together."]}}